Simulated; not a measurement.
{"formula": "KSn(CO3)(PO4)", "space_group": "P2_1", "property": "Mössbauer parameters", "of": {"nucleus": "119Sn"}, "method": {"name": "r²SCAN", "program": "dft", "known_error": "In our tests its isomer shifts missed 27 measured ones by 0.12 mm/s on average, and its splittings were typically a quarter off, and too large for tin(II)."}, "notes": ["The parameters are for atoms at rest. Velocities are for the γ ray of 23.87 keV. The splitting has the sign of eQVzz, for the excited level's tabulated quadrupole moment Q of −132 mb (Stone, IAEA, INDC(NDS)-0833, 2021).", "The isomer shift is against CaSnO₃ or SnO₂, from the density at the nucleus by a straight line that is fitted to the measured shifts of 27 sites. How well it ranks similar crystals hasn't been tested.", "Spin–orbit coupling is left out, which can move the gradients at and beside Sn. In our tests it moved some heavy elements' by next to nothing, and Bi's in Bi₂Se₃ by over half.", "The remaining notes are on the crystal's structure and ground state.", "The gap in r²SCAN is typically 20 to 30% too narrow, by our tests."], "values": {"sites": {"Sn": {"isomer_shift_mm_per_s": -0.06, "quadrupole_splitting_mm_per_s": 0.51, "Vzz_1e21_V_per_m2": -6.03, "asymmetry": 0.4, "Vzz_axis": "at 43° to its shortest bond (to O)"}}}, "structure": {"cell": {"a": 5.067, "b": 6.489, "c": 9.588, "beta": 98.51}, "sites": [["K", "2a", 0.0811, 0, 0.1416], ["Sn", "2a", 0.2704, 0.9092, 0.6555], ["C", "2a", 0.4623, 0.9008, 0.9128], ["P", "2a", 0.303, 0.4069, 0.5675], ["O", "2a", 0.1193, 0.4046, 0.4257], ["O", "2a", 0.2016, 0.9014, 0.866], ["O", "2a", 0.2544, 0.5941, 0.6571], ["O", "2a", 0.2578, 0.2216, 0.6594], ["O", "2a", 0.3936, 0.3968, 0.192], ["O", "2a", 0.4071, 0.9092, 0.4656], ["O", "2a", 0.4425, 0.4038, 0.9617]], "relaxed_in": "r²SCAN", "starting_structure": "a calculated one from the Alexandria database"}, "ground_state": {"method": "r²SCAN", "program": "dft", "energy_above_hull_meV_per_atom": 15, "magnetic_order": "none"}, "notes_on_the_results": {"notes": ["By Löwdin's projections, Sn's valence shell holds 0.78 s and 1.36 p electrons, of which the p orbital along the axis of Vzz holds 0.46 electrons, and the two across it 0.45 each on average. These counts move charge from anions to cations, so they compare only between sites with like neighbours, and to about 0.03 electron. In our tests an imbalance of under 0.2 electron followed the gradient poorly. In a few test crystals an s electron was worth about +3.6 mm/s of shift, and a p electron −0.4."]}, "run_times": {"this_property": ["r²SCAN single point with electric field gradients (22 atoms, 126 k-points): 14 s on 16 vCPUs (Intel Xeon).", "r²SCAN single point (22 atoms, 126 k-points): 24 s on 16 vCPUs (Intel Xeon).", "Together these used 10 vCPU-minutes."]}}